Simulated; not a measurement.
{"formula": "Rb2Zn(H2P2O7)2·2H2O", "space_group": "P-1", "property": "large polarons", "method": {"name": "r²SCAN, by Fröhlich's model and Feynman's solution of it, from the band masses, the Born charges and the vibrations at Γ", "program": "dft", "known_error": "In our tests on six simple semiconductors and halides, the electrons' coupling lay within 20% of the value that follows from measurements in five (listed by Devreese, arXiv:cond-mat/0004497) and was half of it in CuCl (whose measured phonon we took from memory), and holes, edges of d or f bands and compounds of Pb, Bi or Po weren't tested."}, "notes": ["Masses are in electron masses, at the polar phonons' energy from each band edge, and α is the Fröhlich coupling. The model leaves out short-range forces, which can trap a carrier whatever its α.", "Here k is in the reciprocal vectors of the cell that is given.", "The remaining notes are on the crystal's structure and ground state.", "The gap in r²SCAN is typically 20 to 30% too narrow, by our tests."], "caution": "Some of these results are doubtful; see the notes after them.", "values": {"electron_frohlich_coupling": 3.35, "electron_polaron_binding_meV": 184, "electron_polaron_mass_m_e": 1.0, "hole_frohlich_coupling": null, "hole_polaron_binding_meV": null, "hole_polaron_mass_m_e": null, "mean_longitudinal_polar_phonon_meV": 52}, "structure": {"cell": {"a": 6.93, "b": 7.382, "c": 7.735, "alpha": 81.46, "beta": 70.85, "gamma": 85.33}, "sites": [["Rb", "2i", 0.4023, 0.7777, 0.2084], ["Zn", "1a", 0, 0, 0], ["H", "2i", 0.1163, 0.3208, 0.7902], ["H", "2i", 0.1208, 0.1861, 0.6478], ["H", "2i", 0.2369, 0.4639, 0.0424], ["H", "2i", 0.4239, 0.2338, 0.4176], ["P", "2i", 0.1551, 0.2324, 0.2576], ["P", "2i", 0.2616, 0.6951, 0.7457], ["O", "2i", 0.0537, 0.2125, 0.7747], ["O", "2i", 0.0864, 0.7339, 0.6475], ["O", "2i", 0.1908, 0.1147, 0.1064], ["O", "2i", 0.2345, 0.1562, 0.4134], ["O", "2i", 0.2462, 0.4255, 0.1724], ["O", "2i", 0.2373, 0.5015, 0.8444], ["O", "2i", 0.2537, 0.8418, 0.8633], ["O", "2i", 0.4533, 0.7084, 0.5691]], "relaxed_in": "r²SCAN", "starting_structure": "a calculated one from the Materials Project"}, "ground_state": {"method": "r²SCAN", "program": "dft", "energy_above_hull_meV_per_atom": 0, "magnetic_order": "none"}, "notes_on_the_results": {"notes": ["ε∞ is 2.32 and ε₀ is 5.60, and 1/ε∞ − 1/ε₀, as a mean over directions, is 0.251. The longitudinal polar modes that screen most lie between 10 and 170 meV. One mean stands for them only roughly.", "Electrons, at Γ: the conductivity mass is 0.50, and α uses ⟨√m⟩² = 0.50. Summed over the polar modes, α is 3.35, and with a mean phonon of 52 meV the length √(ħ/2mω) is 12.0 Å. The polaron is bound by 184 meV, and its mass is 1.0.", "Holes, at the zone-boundary point k = (0.5, 0, 0): the conductivity mass is 5.6, and α uses ⟨√m⟩² = 7.0. Summed over the polar modes, α is 12.59, and with a mean phonon of 53 meV the length √(ħ/2mω) is 3.2 Å. The polaron is bound by 1040 meV, and its mass is 5300. With the band's anisotropy, the coupling is taken to add to the polaron's mass as α = 15.56 would in a round band. By direction and band, the masses run from about 3.4 to 35 or more, so one mass stands for them only roughly. The polaron's binding and mass are unsure, since so strongly coupled a carrier may well trap itself and hop, which a large polaron's model doesn't describe. None of these numbers for the holes counts as a value, since in r²SCAN another valley at a point near k = (0.11, −0.21, 0.01), or a flat stretch of the band, lies within 0.05 eV of their edge, and the model leaves that out."]}, "run_times": {"this_property": ["r²SCAN DFPT Γ-point phonons, permittivity and Born charges with their ground state (31 atoms, 36 k-points, further k-points of its own for the field's response): 2.2 min on 16 vCPUs (Intel Xeon).", "r²SCAN single point with band energies, 5 runs (31 atoms, 36 k-points): from 7 s (bands at 8 k-points) to 46 s (bands at 189 k-points) on 16 vCPUs, summing to 1.9 min.", "Together these used 67 vCPU-minutes."]}}